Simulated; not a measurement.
{"property": "binding energies and charge levels of a defect pair", "host": "silicon", "formula": "Si", "space_group": "Fd-3m", "defect": "Pt on a site of Si next to Zn on a site of Si", "symbol": "Pt_Si–Zn_Si", "method": "The defects' values and the gaps are calculated by DFT, and not measured. The main ones are the hybrid HSE06's, with r²SCAN's beside them where those were obtained. The program is the DFT code (and for some runs version 0.2.0), a plane-wave PAW code, at 420 eV, with one mean-value k-point in each supercell. In every functional the cell is held at r²SCAN's lattice, and the host's sites and the distances between them are r²SCAN's. At each charge r²SCAN relaxed many starts in the small cell (sites, bonds made or broken, spins and random moves), and the best of those in the main cell. HSE06 then relaxed the best few at the charges that might be stable, with further starts where a carrier might settle on one atom. In the main cell the lowest states' energies add r²SCAN's change from that k-point to a 2×2×2 mesh. Charged cells have Kumagai and Oba's correction (Phys. Rev. B 89, 195205), by our own code, with the static permittivity. Band edges are the perfect crystal's in the same functional, a hybrid's from a coarse mesh plus r²SCAN's change to a fine one, and they aren't shifted to the measured gap. As a check of the size, r²SCAN's lowest structures were relaxed again in the large cell. There is no spin–orbit coupling, dispersion term or vibrational energy. Each run's spin is collinear and fixed. Open shells with no net spin were tried only on dangling bonds in a covalent crystal, or where some moments had turned over by themselves. Holes on separate anions were mostly tried only with parallel spins, so their net spin is undecided.", "known_error": "Against 60 measured levels of pairs, most of them in Si and none a deep one in an oxide, this method's HSE06 missed by 0.09 eV on average and by at most 0.42, so close levels or spins may be in the wrong order, and 14 of the 60 came out metastable or at or beyond a band's edge. Against 18 measured binding energies HSE06 missed by 0.21 eV on average and by at most 0.74, nearly always binding too strongly. Other functionals' values weren't checked against measurements. Levels in wide-gap oxides and nitrides are probably less sure, since they move with the share of exact exchange. The large cell moved about 95% of r²SCAN's levels and bindings by 0.09 eV or less, though it tends to move a layered host's further. Searching 61 defects again, with three times the random moves, found a lower state in HSE06 for 5 of them, by 0.2 to 0.5 eV, and at 7 of 183 stable charges.", "definitions": "The two parts are nearest neighbours of their kinds of site, and an interstitial lies beside its partner or on an atom beside it. A binding energy is the separate parts' energy less the pair's, so it's positive where they attract. At a fixed charge the parts share it in the cheapest way that their counted states allow, which may leave a hole (h⁺) or an electron (e⁻) to the crystal. At a given Fermi level each has its own stable charge, and electrons come and go at that level. A neutral defect is the lowest of its neutral state and its charged ones with their carriers given to the crystal, at the band's edge or self-trapped. Each charge has the lowest sites, shape and spin that were found for it, so a level may join states on unlike sites. Levels are thermodynamic. Stable charges, structures and unlabelled values are HSE06's. A level at or just beyond an edge is of a localised state, and may lie inside the real gap, above all where HSE06's is too narrow. Another functional's values are for the same charges, from its own valence band, and may lie outside its own gap. They're left out where no such state was obtained in it, or its lowest isn't counted. A state isn't counted if a carrier has over 30% of its weight spread on the far half of the atoms, so shallow, hydrogen-like levels are missing, and such a donor or acceptor shows as charged across the gap. Nor is one in which the host breaks down at an extreme charge, by joining its anions with more holes than the parts bring or by further atoms leaving their sites, though most that have a milder charge's shape do count, as do most pairs with v_O at +2. Such states weren't searched in full. A state's energy is its cell's less the perfect cell's, with its electrons exchanged at the valence band's top and no reservoir for its atoms. Its nearest atoms are in Å from its middle. An atom's moment is the spin in its share of the cell, which can be a neighbour's dangling bond's. A small v is a vacancy.", "notes_with_values_in_HSE06_unless_they_name_another_method": ["Some of these results are doubtful; see the notes after them."], "band_gap_eV": {"HSE06": 1.14, "r2SCAN": 0.77}, "binding_energies": {"at_fixed_charge": [{"reaction": "Pt_Si(+1) + Zn_Si(-1) → Pt_Si–Zn_Si(0)", "binding_eV": {"HSE06": 1.9, "r2SCAN": 1.68, "r2SCAN_in_the_large_cell": 1.63}}, {"reaction": "Pt_Si(0) + Zn_Si(-1) → Pt_Si–Zn_Si(-1)", "binding_eV": {"HSE06": 1.34, "r2SCAN": 1.21, "r2SCAN_in_the_large_cell": 1.17}}], "by_fermi_level_in_HSE06": [{"fermi_level": "the valence band's top", "reaction": "Pt_Si(+2) + Zn_Si(0) + 2 e⁻ → Pt_Si–Zn_Si(0)", "binding_eV": {"HSE06": 1.53}}, {"fermi_level": "mid-gap", "reaction": "Pt_Si(0) + Zn_Si(-1) → Pt_Si–Zn_Si(0) + e⁻", "binding_eV": {"HSE06": 1.71}}, {"fermi_level": "the conduction band's bottom", "reaction": "Pt_Si(-1) + Zn_Si(-2) → Pt_Si–Zn_Si(-1) + 2 e⁻", "binding_eV": {"HSE06": 0.53}}], "between_neutral_defects_in_HSE06": {"binding_eV": {"HSE06": 1.96}, "with_their_carriers_in_the_crystal": []}}, "stable_charges_in_HSE06": [0, -1], "charge_transition_levels": [{"transition": "(0/-1)", "above_valence_band_eV": {"HSE06": 0.94, "r2SCAN": 0.73, "r2SCAN_in_the_large_cell": 0.72}, "below_conduction_band_in_HSE06_eV": 0.21}], "levels_at_or_just_beyond_an_edge_in_HSE06": [{"transition": "(-1/-2)", "above_valence_band_eV": {"HSE06": 1.21, "r2SCAN": 1.05, "r2SCAN_in_the_large_cell": 1.02}, "below_conduction_band_in_HSE06_eV": -0.07}], "parts_alone": {"Pt_Si": {"stable_charges_in_HSE06": [2, 1, 0, -1], "charge_transition_levels": [{"transition": "(+2/+1)", "above_valence_band_eV": {"HSE06": 0.05, "r2SCAN": -0.06, "r2SCAN_in_the_large_cell": -0.04}, "below_conduction_band_in_HSE06_eV": 1.09}, {"transition": "(+1/0)", "above_valence_band_eV": {"HSE06": 0.38, "r2SCAN": 0.27, "r2SCAN_in_the_large_cell": 0.26}, "below_conduction_band_in_HSE06_eV": 0.76}, {"transition": "(0/-1)", "above_valence_band_eV": {"HSE06": 0.84, "r2SCAN": 0.63, "r2SCAN_in_the_large_cell": 0.67}, "below_conduction_band_in_HSE06_eV": 0.3}]}, "Zn_Si": {"stable_charges_in_HSE06": [0, -1, -2], "charge_transition_levels": [{"transition": "(0/-1)", "above_valence_band_eV": {"HSE06": 0.32, "r2SCAN": 0.18, "r2SCAN_in_the_large_cell": 0.2}, "below_conduction_band_in_HSE06_eV": 0.83}, {"transition": "(-1/-2)", "above_valence_band_eV": {"HSE06": 0.63, "r2SCAN": 0.45, "r2SCAN_in_the_large_cell": 0.46}, "below_conduction_band_in_HSE06_eV": 0.52}], "levels_at_or_just_beyond_an_edge_in_HSE06": [{"transition": "(+1/0)", "above_valence_band_eV": {"HSE06": 0.01, "r2SCAN": -0.06, "r2SCAN_in_the_large_cell": -0.04}, "below_conduction_band_in_HSE06_eV": 1.14}]}}, "states": [{"method": "HSE06, with r²SCAN's change to the finer mesh in its energy", "charge": 1, "stable_for_fermi_levels_eV": null, "net_spin_μB": 3, "structure": "One Pt lies on a 4-fold site of Si, with 3 Si at 2.32 to 2.34 Å and 1 Zn at 2.55 Å. One Zn lies on a 4-fold site of Si, with 3 Si at 2.45 to 2.46 Å and 1 Pt at 2.55 Å. Those two atoms are 2.55 Å apart. Its largest moments, in μB, are 0.27 on Zn, 0.24 on Pt, 0.24 on Si, 0.23 on Si, 0.21 on Si and 0.19 on Si.", "energy_eV": {"HSE06": -14569.424}, "of_which_Kumagai_Oba_correction_eV": 0.117}, {"method": "HSE06, with r²SCAN's change to the finer mesh in its energy", "charge": 0, "stable_for_fermi_levels_eV": [0.0, 0.94], "net_spin_μB": 0, "structure": "One Pt lies on a 4-fold site of Si, with 3 Si at 2.35 to 2.36 Å and 1 Zn at 2.50 Å. One Zn lies 0.37 Å from a 4-fold site of Si, with 3 Si at 2.36 Å and 1 Pt at 2.50 Å. Those two atoms are 2.50 Å apart.", "energy_eV": {"HSE06": -14570.418}, "of_which_Kumagai_Oba_correction_eV": 0, "nearest_atoms": ["Pt -0.73 0.72 -0.72", "Zn 0.73 -0.72 0.72", "Si 0.46 2.15 -2.16", "Si -2.16 -0.47 -2.17", "Si -2.16 2.17 0.47", "Si 1.89 -1.89 -0.97", "Si 1.89 0.97 1.89", "Si -0.96 -1.89 1.89"], "next_state_found": {"method": "HSE06", "higher_by_eV": {"HSE06": 0.76}, "net_spin_μB": 2, "structure": "One Pt lies on a 4-fold site of Si, with 3 Si at 2.32 to 2.34 Å and 1 Zn at 2.54 Å. One Zn lies on a 4-fold site of Si, with 3 Si at 2.35 to 2.45 Å and 1 Pt at 2.54 Å. Those two atoms are 2.54 Å apart. Its largest moments, in μB, are 0.25 on Pt, 0.20 on Si, 0.18 on Si, 0.17 on Si and 0.15 on Zn."}}, {"method": "HSE06, with r²SCAN's change to the finer mesh in its energy", "charge": -1, "stable_for_fermi_levels_eV": [0.94, 1.14], "net_spin_μB": 1, "structure": "One Pt lies on a 4-fold site of Si, with 3 Si at 2.32 to 2.34 Å and 1 Zn at 2.53 Å. One Zn lies on a 4-fold site of Si, with 3 Si at 2.35 to 2.37 Å and 1 Pt at 2.53 Å. Those two atoms are 2.53 Å apart. Its largest moments, in μB, are 0.24 on Pt and 0.19 on Si.", "energy_eV": {"HSE06": -14569.482}, "of_which_Kumagai_Oba_correction_eV": 0.061, "nearest_atoms": ["Pt 0.75 0.75 0.69", "Zn -0.75 -0.75 -0.69", "Si 2.00 -0.59 2.12", "Si -0.59 2.00 2.11", "Si 2.10 2.11 -0.66", "Si -2.01 -2.01 0.83", "Si -1.97 0.82 -1.97", "Si 0.82 -1.97 -1.97"]}, {"method": "HSE06, with r²SCAN's change to the finer mesh in its energy", "charge": -2, "stable_for_fermi_levels_eV": null, "net_spin_μB": 0, "structure": "One Pt lies on a 4-fold site of Si, with 3 Si at 2.29 to 2.33 Å and 1 Zn at 2.56 Å. One Zn lies on a 4-fold site of Si, with 3 Si at 2.36 to 2.38 Å and 1 Pt at 2.56 Å. Those two atoms are 2.56 Å apart.", "energy_eV": {"HSE06": -14568.269}, "of_which_Kumagai_Oba_correction_eV": 0.318}], "search": {"charges_tried": [-6, -5, -4, -3, -2, -1, 0, 1, 2], "r2SCAN_relaxations_in_the_small_cell": 376, "r2SCAN_relaxations_in_the_main_cell": 28, "HSE06_relaxations": 8}, "host_crystal": {"lattice": "relaxed in r²SCAN", "primitive_cell_Å": ["0.0000 2.7221 -2.7221", "-2.7221 -2.7221 0.0000", "0.0000 2.7221 2.7221"], "atoms_Å": ["Si -2.0415 0.6805 -2.0416", "Si -0.6805 2.0416 2.0416"], "static_permittivity_in_r2SCAN_xx_yy_zz": [11.7, 11.7, 11.7], "supercells": {"small": {"atoms": 64, "nearest_image_Å": 10.9}, "main": {"atoms": 216, "nearest_image_Å": 16.3, "matrix": [[-3, -6, -3], [-3, 0, 3], [-3, 0, -3]], "k_point": [0.23, -0.23, -0.25]}, "large": {"atoms": 512, "nearest_image_Å": 21.8}}}, "notes_on_the_results": {"notes_with_values_in_HSE06_unless_they_name_another_method": ["Pt_Si(0) has another spin within 0.1 eV, so its spin is undecided.", "Pt_Si(-1) has another spin within 0.1 eV, so its spin is undecided.", "Zn_Si(+1) has another spin within 0.1 eV, so its spin is undecided."]}, "run_times": ["search of many r²SCAN relaxations, four at a time, in the small cell, 13 runs (64 atoms): 367 to 1,410 s each on 16 vCPUs (AMD EPYC, Intel Xeon).", "r²SCAN relaxation, in the main cell, 29 runs: 70 to 583 s each on 8 vCPUs (AMD EPYC, Intel Xeon).", "HSE06 band edges, in the primitive cell (2 atoms): 7 s on 32 vCPUs (AMD EPYC).", "r²SCAN band edges, in the primitive cell, 2 runs (2 atoms): 6 to 14 s each on 32 vCPUs (AMD EPYC).", "HSE06 relaxation, in the main cell, 9 runs: 7 to 181 s each on one H100.", "r²SCAN single point, in the main cell on 2×2×2 k-points, 12 runs: 87 to 424 s each on 16 vCPUs (AMD EPYC).", "r²SCAN single point, in the main cell, 4 runs: 60 to 142 s each on 8 vCPUs (AMD EPYC).", "r²SCAN relaxation, in the large cell: 113 s on 32 vCPUs (AMD EPYC).", "r²SCAN relaxation, in the large cell, 3 runs: 9 to 18 s each on one H100."]}